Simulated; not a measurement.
{"formula": "VBO3", "space_group": "R-3c", "property": "relaxed structure and ground state", "method": {"name": "HSEsol", "program": "dft", "in_general": "The crystal is relaxed with density functional theory in a plane-wave PAW code, using HSEsol, a hybrid of PBEsol with a quarter of exact exchange at short range, with spin. DFT starts from a learned potential's guess (PET-MAD or PET-OMat) where that lies near the starting structure, and from the starting structure too where the guess goes far. A few collinear magnetic orders are tried wherever a moment survives, and the relaxation keeps the starting symmetry unless such an order lowers it. All this is at 0 K, for perfectly ordered crystals, without zero-point energy, spin–orbit coupling, a Hubbard U or long-range dispersion forces. Here r²SCAN relaxes each crystal first and searches its magnetic orders. HSEsol then relaxes it again on a coarser k-mesh, and its energy is corrected to the usual mesh by the change that r²SCAN shows between the two. In HSE06, where we tested it, that leaves an error of about 2 meV per atom in an insulator, and up to 20 in a metal. Where both functionals give a crystal no moments and a gap of over 0.15 eV, and r²SCAN shows that the coarser mesh displaces its structure, that is corrected in the same way.", "caveats": ["HSEsol keeps HSE06's screening length, which HSE06's authors chose partly by its agreement with 13 solids' measured band gaps, and this crystal may have been among them."]}, "structure": {"cell": {"a": 4.58, "c": 14.398}, "sites": [["V", "6b", 0, 0, 0], ["B", "6a", 0, 0, 0.25], ["O", "18e", 0.2994, 0, 0.25]], "relaxed_in": "HSEsol", "starting_structure": "a measured one from the Crystallography Open Database", "before_relaxation": {"space_group": "R-3c", "cell": {"a": 4.62, "c": 14.509}, "sites": [["V", "6b", 0, 0, 0], ["B", "6a", 0, 0, 0.25], ["O", "18e", 0.3003, 0, 0.25]]}}, "values": {"volume_Å3_per_atom": 8.72, "density_g_per_cm3": 4.18, "formation_energy_eV_per_atom": -2.731, "band_gap_eV": 2.58, "least_direct_gap_eV": 2.67, "magnetic_order": "ferromagnetic", "net_spin_moment_μB_per_formula_unit": 2.0, "largest_atomic_spin_moment_μB": 1.58}, "measured": ["Measured at an unlisted temperature: a = 4.620 Å and c = 14.509 Å (Huppertz and Haberer, Zeitschrift für Naturforschung B 63, 713, 2008; COD 7209472). That crystal was made under high pressure. The relaxed volume is 2.5% smaller. In the measured cell, the relaxed fractional coordinates put every atom within 0.01 Å of its measured place."], "notes_on_the_results": {"notes": ["Relaxed VBO₃: space group R-3c, 10 atoms in the primitive cell, 8.72 Å³ per atom, 4.18 g/cm³", "Neighbours: V has 6 O at 2.01 Å [VO₆ octahedron]. B has 3 O at 1.37 Å. O has 1 B at 1.37 Å and 2 V at 2.01 Å. The shortest V–V distance is 3.57 Å.", "Formation energy: −2.731 eV per atom, from bcc V (space group Im-3m, ferromagnetic in the lowest state that our search found in HSEsol, unlike the real metal), α-rhombohedral B (space group R-3m) and O₂ molecules.", "Magnetism: ferromagnetic, with a net moment of 2.00 μB per formula unit (μ₀M = 0.535 T). The moments within atomic spheres, whose radii are about 0.4 of each atom's shortest bond and so grow with it, are V 1.58 μB. r²SCAN searched the magnetic orders from eight collinear starts, and its best with opposed spins was then relaxed in HSEsol too. In HSEsol that lies 4.3 meV per V above parallel spins. In r²SCAN itself, the best order with opposed spins lies 11.0 meV per V above parallel spins.", "r²SCAN had relaxed the crystal to 8.95 Å³ per atom.", "Band gap (HSEsol): 2.58 eV, indirect, from a point near k = (0.01, 0.22, 0.69) to Γ. Both edges belong to the majority spin. The least direct gap within one spin is 2.67 eV, at Γ. On this structure r²SCAN's gap is 0.31 eV, and its least direct gap within one spin is 0.37 eV. Here k is in the reciprocal axes of the conventional cell."]}, "run_times": {"this_calculation": ["The learned potential PET-OMat, first guess at the structure, which DFT may not use (10 atoms): 8 s on 4 vCPUs (AMD EPYC).", "r²SCAN single point, 12 runs: from 5 s (10 atoms, 100 k-points, spin-polarised) to 21 s (20 atoms, 54 k-points, spin-polarised) on 4 vCPUs, summing to 2.0 min.", "r²SCAN single point, 7 runs (spin-polarised): from 6 s (20 atoms, 100 k-points, light settings) to 23 s (40 atoms, 128 k-points) on 16 vCPUs, summing to 88 s.", "r²SCAN relaxation, 2 runs (spin-polarised): 14 s (10 atoms, 200 k-points, 6 steps) and 14 s (20 atoms, 256 k-points, 5 steps) on 16 vCPUs.", "HSEsol single point, 4 runs (spin-polarised): from 21 s (10 atoms, 108 k-points) to 2.6 min (20 atoms, 54 k-points) on 16 vCPUs, summing to 5.8 min.", "PBEsol+U single point, 4 runs (spin-polarised): from 5 s (10 atoms, 25 k-points) to 10 s (20 atoms, 18 k-points) on 4 vCPUs (Intel Xeon), summing to 27 s.", "PBEsol+U search for the lowest filling of the orbitals, 2 runs (spin-polarised, light settings): 16 s (10 atoms, 25 k-points) and 2.1 min (20 atoms, 18 k-points) on 4 vCPUs (Intel Xeon).", "HSEsol relaxation, 2 runs (spin-polarised): 4.2 min (10 atoms, 108 k-points, 4 steps) and 22 min (20 atoms, 54 k-points, 6 steps) on 16 vCPUs (Intel Xeon).", "r²SCAN single point with band energies (10 atoms, 448 k-points, bands at 166 k-points, spin-polarised): 8 s on 16 vCPUs (Intel Xeon).", "r²SCAN single point with band energies, 2 runs (10 atoms, 448 k-points, spin-polarised): 13 s (bands at 22 k-points) and 13 s (bands at 19 k-points) on 4 vCPUs (Intel Xeon).", "HSEsol single point with band energies (10 atoms, 108 k-points, bands at 1 k-point, spin-polarised): 32 s on 16 vCPUs (Intel Xeon).", "Together these used 9.4 vCPU-hours."]}}